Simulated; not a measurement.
{"formula": "La5Pt2In", "space_group": "I4/mcm", "property": "magnetic moments under pressure", "method": {"name": "r²SCAN, from cells of slightly less and more volume with the shape and atoms relaxed, at 0 K", "program": "dft", "known_error": "In our tests of r²SCAN on three strongly magnetic metals, the net moment's fall with pressure was within 12% of the measured one in two of them, but three times too small in YFe₂, and in 29 crystals whose d ln m/d ln V was 1 or more, another meta-GGA found no magnetic order in half, and typically differed by a factor of two in the rest."}, "notes": ["The values leave out spin–orbit coupling."], "caution": "Some of these results are doubtful; see the notes after them.", "structure": {"cell": {"a": 8.24, "c": 14.175}, "sites": [["La", "4c", 0, 0, 0], ["La", "16l", 0.1594, 0.6594, 0.1366], ["Pt", "8h", 0.3632, 0.8632, 0], ["In", "4a", 0, 0, 0.25]], "relaxed_in": "r²SCAN", "starting_structure": "a calculated one from the Alexandria database"}, "values": {"log_moment_slope_with_log_volume": null, "hydrostatic_bulk_modulus_GPa": 48.1}, "ground_state": {"method": "r²SCAN", "program": "dft", "energy_above_hull_meV_per_atom": 13, "magnetic_order": "ferromagnetic", "kind_of_order_is_decided_in_this_method": false}, "notes_on_the_results": {"notes": ["With 2% less and more volume (steps of 0.02 in ln V), and the shape and atoms relaxed, in the same magnetic order, the pressure changes by +1.00 and −0.93 GPa, which is a bulk modulus of 48.1 GPa. Each 1% of volume changes a by 0.24% and c by 0.52%.", "The integral of the spin density's size, which is 0.12 μB per atom, changes by −2.54% when squeezed and by +1.06% when stretched. Those make no single slope, as where the spin state changes. The squeezed side alone gives a d ln m/d ln V of 1.27 and the stretched side 0.53, and neither counts as a result.", "The remaining notes are on the crystal's structure and ground state.", "The magnetic order is undecided, since the lowest states are too close to rank with confidence. DFT often gives a metal weak moments that the real one lacks, so this one's may not be real."]}, "run_times": {"this_property": ["r²SCAN relaxation in a fixed cell, 5 runs (16 atoms, 200 k-points, spin-polarised): from 52 s (2 steps) to 3.1 min (3 steps) on 16 vCPUs, summing to 9.0 min."]}}